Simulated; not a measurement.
{"material": "amorphous Zn₃₀Ga₂₉In₂₂Zr₁₉ oxide", "family": "amorphous oxide semiconductors", "design": {"base": "Zn", "second": "Zr", "second_percent": 19, "third": "Ga", "third_percent": 29, "fourth": "In", "fourth_percent": 22}, "nominal_atomic_percent": {"Ga": 11.86, "In": 9.0, "O": 59.1, "Zn": 12.27, "Zr": 7.77}, "method": "One cell of this glass, which learned potentials quenched from the melt and DFT then relaxed. One cell's values scatter about the glass's. Springs kept the hot anions from pairing. So fast a quench leaves more disorder than a real glass has, and the composition may really crystallise or unmix. VASP then calculated the cells in r²SCAN+rVV10 at one k-point, without spin. A cell counts as relaxed if no force is over 0.15 eV/Å. A learned potential proposes how the ions follow a strain or a field, and directions in which it slides are pinned. That can leave one cell's modulus a fifth too high. The moduli are Voigt's averages, an upper bound. Neighbours are counted within 1.32 times the cation's usual distance to its three nearest anions, and their means are over the cations. The mean bond length averages each kind of bond's median. The formation energy is from the elements' crystals and molecules, whose runs had their own cutoff and k-meshes, with no correction. The electrons' responses are plain r²SCAN's. ε∞ is from our DFT code, by perturbation theory on a 3×3×3 mesh, with the cells as VASP had relaxed them. The ions' part of κ is VASP's, with Born charges from a finite field at one k-point. The spectrum is VASP's, of independent electrons on a 3×3×3 mesh, with the empty bands raised by HSE06's shift. Tauc's line is fitted where α is 30,000 to 200,000 per cm, and no gap is given where it ends well below the cells' lowest transitions. The index is at 633 nm, from our DFT code's ε∞, with that spectrum's dispersion.", "check_against_measurements": {"summary": "Against measurements on dense films and bulk glasses of oxides and oxynitrides, this method's mean error, and its root-mean-square error in a change, were: density 1% low and 5% (45 cases); Young's modulus 18% low and 21% (29 cases); index 1% high and 3% (34 cases); dielectric constant κ 3% low and 37% (76 cases); Tauc gap 13% low and 23% (31 cases, and 1 with no value). Over amorphous materials of all sorts, they were 1% high and 2% for 50 bond lengths, and 1% high and 13% for 53 coordination numbers. No formation energy or thermal conductivity was compared. Those cases had ε∞ from VASP's finite field at one k-point, so the index and κ with our DFT code's ε∞ haven't been compared with measurements.", "properties": {"density": {"bar": "met", "least_change_taken_as_resolved": "12%"}, "Young's modulus": {"bar": "missed, with an error in a change of 21% (23% among films), against a bar of 11% and 64% for predicting no change", "least_change_taken_as_resolved": "26%"}, "refractive index": {"bar": "missed, with an error in a change of 4.1% among films, against a bar of 3.5% and 19% for predicting no change", "least_change_taken_as_resolved": "7%"}, "dielectric constant κ": {"bar": "missed, with an error in a change of 37% (45% among films), against a bar of 15% and 90% for predicting no change", "least_change_taken_as_resolved": "57%"}, "mean bond length": {"bar": "missed, with an error in a change of 2.7% among films, against a bar of 2% and 22% for predicting no change", "least_change_taken_as_resolved": "4%"}, "mean coordination number": {"bar": "missed, with an error in a change of 13% (15% among films), against a bar of 10% and 69% for predicting no change", "least_change_taken_as_resolved": "17%"}}}, "atoms_in_the_cell": {"Ga": 11, "In": 9, "O": 58, "Zn": 12, "Zr": 8}, "density_g_per_cm3": 5.539, "youngs_modulus_gpa": 103.583, "mean_coordination": 4.975, "mean_bond_length_angstrom": 2.028, "formation_energy_ev_per_atom": -2.224, "static_dielectric_constant": 14.652, "refractive_index": 2.031, "bulk_modulus_gpa": 108.43, "shear_modulus_gpa": 38.628, "electronic_dielectric_constant": 3.979, "hse06_gap_between_levels_at_gamma_ev": 3.32, "failures": [], "structure_from_the_learned_potential": {"cubic_cell_side_angstrom": 10.849, "positions_angstrom": {"Ga": [[5.873, 8.634, 5.927], [2.314, 5.68, 4.271], [3.537, 8.442, 4.205], [9.569, 7.755, 10.396], [8.227, 0.066, 6.679], [0.369, 5.478, 2.217], [5.952, 1.282, 1.15], [3.459, 0.72, 3.935], [6.258, 10.544, 3.594], [8.689, 8.365, 2.623], [4.163, 3.546, 2.56]], "In": [[0.959, 2.134, 1.891], [3.539, 1.951, 9.773], [3.304, 6.331, 1.166], [7.538, 7.134, 7.982], [3.952, 9.758, 0.9], [6.282, 2.1, 7.729], [6.67, 9.955, 9.805], [9.019, 0.8, 2.22], [2.653, 4.917, 8.586]], "O": [[7.518, 0.415, 8.356], [5.597, 4.119, 3.663], [9.404, 5.433, 1.893], [7.763, 1.736, 6.095], [4.852, 0.476, 10.533], [6.92, 2.963, 9.448], [3.999, 6.119, 7.497], [8.12, 8.453, 9.546], [2.908, 2.174, 2.919], [10.011, 10.45, 6.344], [5.252, 8.561, 10.576], [3.958, 9.141, 5.953], [10.463, 1.863, 3.602], [6.362, 6.805, 6.153], [0.164, 10.736, 2.045], [9.949, 3.101, 9.181], [0.567, 5.005, 3.959], [4.959, 0.108, 2.275], [2.974, 6.592, 10.0], [9.597, 5.983, 9.831], [9.718, 2.221, 0.875], [4.271, 6.572, 4.365], [1.88, 7.532, 4.171], [5.963, 8.758, 7.879], [4.113, 3.958, 9.726], [9.841, 8.437, 1.19], [1.786, 1.479, 10.844], [1.93, 9.347, 0.581], [7.481, 0.514, 0.386], [3.194, 9.035, 8.594], [5.53, 8.883, 4.054], [2.928, 4.905, 2.569], [5.078, 2.911, 1.068], [3.9, 8.039, 2.149], [9.24, 7.271, 6.871], [5.227, 0.948, 4.704], [1.46, 0.181, 7.987], [0.696, 4.122, 0.971], [7.087, 1.588, 2.88], [7.662, 4.121, 0.737], [7.469, 7.028, 2.882], [1.23, 6.954, 1.577], [3.03, 4.445, 5.49], [7.888, 9.988, 2.868], [8.219, 3.956, 4.084], [0.15, 2.818, 6.05], [6.189, 6.076, 9.206], [10.132, 8.468, 3.793], [5.526, 5.647, 1.337], [7.512, 9.562, 5.686], [0.097, 8.306, 9.157], [4.421, 1.154, 7.903], [2.593, 9.971, 3.441], [5.807, 3.586, 6.325], [2.382, 0.962, 5.524], [10.141, 0.296, 9.629], [0.92, 5.375, 7.622], [2.092, 2.883, 8.25]], "Zn": [[10.713, 3.797, 7.616], [10.129, 3.631, 4.479], [0.255, 0.975, 5.311], [1.872, 8.27, 9.822], [10.678, 9.988, 8.163], [0.663, 1.728, 9.134], [10.596, 6.706, 8.043], [2.17, 2.871, 6.198], [9.375, 8.596, 5.526], [8.595, 1.553, 9.892], [5.555, 7.246, 2.832], [0.519, 10.649, 0.144]], "Zr": [[4.601, 7.601, 8.882], [5.95, 4.47, 10.445], [4.912, 5.362, 5.867], [7.469, 5.042, 2.508], [9.654, 4.172, 0.101], [6.7, 2.626, 4.618], [3.184, 10.601, 7.193], [0.964, 8.768, 2.58]]}}, "structure_relaxed_by_dft": {"cubic_cell_side_angstrom": 10.835, "positions_angstrom": {"Ga": [[5.859, 8.619, 5.917], [2.307, 5.673, 4.292], [3.531, 8.422, 4.189], [9.556, 7.741, 10.369], [8.229, 0.079, 6.666], [0.375, 5.472, 2.23], [5.954, 1.284, 1.168], [3.477, 0.712, 3.921], [6.27, 10.518, 3.625], [8.683, 8.344, 2.606], [4.159, 3.559, 2.576]], "In": [[0.969, 2.127, 1.889], [3.525, 1.95, 9.77], [3.286, 6.323, 1.161], [7.526, 7.112, 7.98], [3.941, 9.757, 0.91], [6.272, 2.096, 7.732], [6.652, 9.944, 9.795], [9.011, 0.797, 2.209], [2.661, 4.919, 8.555]], "O": [[7.496, 0.411, 8.341], [5.59, 4.125, 3.694], [9.394, 5.442, 1.885], [7.79, 1.762, 6.095], [4.849, 0.48, 10.532], [6.924, 2.955, 9.45], [4.002, 6.121, 7.472], [8.091, 8.439, 9.54], [2.912, 2.176, 2.92], [10.005, 10.422, 6.317], [5.235, 8.546, 10.572], [3.944, 9.126, 5.942], [10.456, 1.856, 3.592], [6.367, 6.791, 6.14], [0.166, 10.722, 2.037], [9.929, 3.1, 9.168], [0.555, 5.002, 3.98], [4.948, 0.111, 2.303], [2.972, 6.58, 9.978], [9.571, 5.965, 9.788], [9.695, 2.221, 0.863], [4.25, 6.557, 4.355], [1.859, 7.525, 4.164], [5.956, 8.753, 7.867], [4.107, 3.953, 9.716], [9.837, 8.43, 1.175], [1.781, 1.473, 10.835], [1.926, 9.332, 0.58], [7.474, 0.502, 0.391], [3.186, 9.025, 8.578], [5.516, 8.853, 4.039], [2.906, 4.903, 2.574], [5.084, 2.921, 1.085], [3.88, 8.032, 2.142], [9.215, 7.29, 6.858], [5.24, 0.948, 4.729], [1.461, 0.188, 7.978], [0.695, 4.112, 0.975], [7.086, 1.599, 2.878], [7.654, 4.125, 0.747], [7.457, 7.018, 2.894], [1.226, 6.948, 1.562], [3.039, 4.419, 5.497], [7.887, 9.971, 2.859], [8.216, 3.959, 4.096], [0.149, 2.795, 6.048], [6.174, 6.063, 9.203], [10.124, 8.439, 3.781], [5.508, 5.647, 1.344], [7.472, 9.594, 5.639], [0.096, 8.295, 9.134], [4.404, 1.16, 7.911], [2.579, 9.961, 3.429], [5.805, 3.573, 6.332], [2.385, 0.953, 5.513], [10.12, 0.291, 9.606], [0.933, 5.382, 7.585], [2.076, 2.893, 8.245]], "Zn": [[10.722, 3.793, 7.609], [10.117, 3.611, 4.481], [0.27, 0.963, 5.293], [1.868, 8.253, 9.809], [10.667, 9.971, 8.137], [0.651, 1.725, 9.112], [10.579, 6.698, 8.015], [2.168, 2.848, 6.191], [9.342, 8.593, 5.495], [8.582, 1.548, 9.88], [5.546, 7.243, 2.787], [0.514, 10.622, 0.13]], "Zr": [[4.591, 7.593, 8.868], [5.945, 4.46, 10.442], [4.922, 5.347, 5.84], [7.472, 5.039, 2.523], [9.639, 4.165, 0.097], [6.702, 2.621, 4.627], [3.185, 10.588, 7.178], [0.966, 8.763, 2.574]]}}, "run_times": ["melt and quench on the learned potential PET-MAD-S 1.6, 5 runs (98 to 102 atoms): 2,147 to 3,489 s each on 16 vCPUs (AMD EPYC, Intel Xeon).", "r²SCAN response to a field in our DFT code, 4 runs (98 to 100 atoms): 28 to 42 s each on one H100."]}